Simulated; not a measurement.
{"formula": "Ti2GeC", "space_group": "P6_3/mmc", "property": "phonon spectrum", "method": {"name": "harmonic phonons by finite displacements in r²SCAN", "program": "The DFT code for the forces and phonopy 4.13 for the interpolation, with our own scripts for the force constants and sums", "known_error": "In our tests on crystals that r²SCAN makes metals without moments, the entropy at 298 K was typically 2% from the measured one and at worst 13% too low (13 crystals), the highest optical frequency at Γ, without any longitudinal shift, typically 4% and at worst 14% (14), and the zone's boundary wasn't tested."}, "notes": ["The force constants are from frozen waves at 8 distinct wavevectors, on a superlattice that is at least 12 Å across.", "The electrons are smeared by 0.15 eV, which weakens any anomaly that comes from the Fermi surface.", "The sums over the modes are given whether or not the crystal survives to each temperature, and leave out anharmonicity, thermal expansion and the electrons' part.", "The k-points can move a metal's low modes far: in our tests a denser mesh raised one by half in one metal, and made a large imaginary one real in another.", "An instability that the Fermi surface causes between the calculated wavevectors could be missed, as could a weak one to a uniform strain.", "The Debye temperature is that of a Debye spectrum with the same mean frequency, and can lie far from the usual one, which rests on the sound waves.", "The dispersion's lines are in the reciprocal axes of the conventional cell, and run from Γ up to the wave that doubles the primitive cell. A point with * is interpolated, which is least sure for the lowest branches, and can make a real mode imaginary."], "values": {"has_imaginary_modes": false, "highest_frequency_cm-1": 663, "optical_frequencies_at_gamma_cm-1": [98, 98, 109, 109, 133, 133, 171, 187, 242, 242, 246, 246, 278, 356, 364, 596, 609, 626, 626, 628, 628], "frequencies_at_zone_boundary_cm-1": {"A": [59, 59, 59, 59, 94, 94, 127, 127, 127, 127, 246, 246, 246, 246, 247, 247, 364, 364, 605, 605, 627, 627, 627, 627], "M": [95, 96, 129, 132, 197, 208, 247, 251, 262, 263, 274, 279, 279, 296, 333, 333, 366, 375, 576, 580, 622, 622, 662, 662], "L": [95, 95, 131, 131, 202, 202, 249, 249, 263, 263, 277, 277, 289, 289, 333, 333, 370, 370, 578, 578, 622, 622, 663, 663]}, "dispersion_cm-1": {"(ζ, 0, 0)": {"ζ = 0": [0, 0, 0, 98, 98, 109, 109, 133, 133, 171, 187, 242, 242, 246, 246, 278, 356, 364, 596, 609, 625, 625, 628, 628], "ζ = 1/8*": [55, 77, 88, 92, 95, 134, 139, 144, 165, 179, 206, 244, 250, 251, 266, 290, 350, 364, 599, 608, 621, 622, 626, 626], "ζ = 1/4": [81, 90, 91, 125, 146, 174, 183, 184, 212, 238, 240, 261, 261, 262, 301, 316, 341, 360, 598, 601, 624, 624, 624, 626], "ζ = 3/8*": [91, 93, 114, 134, 189, 199, 227, 230, 249, 249, 264, 266, 280, 305, 327, 333, 352, 361, 585, 587, 623, 624, 647, 647], "ζ = 1/2": [95, 96, 129, 132, 197, 208, 247, 251, 262, 263, 274, 279, 279, 296, 333, 333, 366, 375, 576, 580, 622, 622, 662, 662]}, "(ζ, ζ, 0)": {"ζ = 0": [0, 0, 0, 98, 98, 109, 109, 133, 133, 171, 187, 242, 242, 246, 246, 278, 356, 364, 596, 609, 625, 625, 628, 628], "ζ = 1/6*": [81, 89, 99, 128, 163, 180, 201, 206, 223, 234, 255, 272, 274, 279, 304, 321, 342, 355, 596, 596, 625, 628, 629, 629], "ζ = 1/4": [91, 93, 119, 124, 198, 201, 250, 254, 262, 262, 277, 297, 309, 313, 314, 333, 349, 352, 578, 583, 634, 636, 652, 653], "ζ = 1/3*": [100, 101, 113, 113, 203, 203, 274, 280, 280, 281, 286, 286, 320, 320, 330, 330, 345, 348, 570, 579, 650, 650, 653, 653], "ζ = 1/2": [95, 96, 129, 132, 197, 208, 247, 251, 262, 263, 274, 279, 279, 296, 333, 333, 366, 375, 576, 580, 622, 622, 662, 662]}, "(0, 0, ζ)": {"ζ = 0": [0, 0, 0, 98, 98, 109, 109, 133, 133, 171, 187, 242, 242, 246, 246, 278, 356, 364, 596, 609, 625, 625, 628, 628], "ζ = 1/8*": [16, 16, 24, 92, 92, 113, 113, 132, 132, 157, 200, 243, 243, 246, 246, 276, 357, 364, 597, 609, 626, 626, 628, 628], "ζ = 1/4*": [31, 31, 48, 83, 83, 118, 118, 131, 131, 137, 217, 244, 244, 246, 246, 269, 360, 365, 599, 608, 626, 626, 628, 628], "ζ = 3/8*": [45, 45, 72, 72, 72, 116, 123, 123, 129, 129, 233, 245, 245, 246, 246, 259, 362, 365, 603, 607, 627, 627, 628, 628], "ζ = 1/2": [59, 59, 59, 59, 94, 94, 127, 127, 127, 127, 246, 246, 246, 246, 247, 247, 364, 364, 605, 605, 627, 627, 627, 627]}}, "density_of_states": {"bin_width_cm-1": 40, "percent_of_modes": [0, 1, 12, 7, 7, 8, 17, 10, 11, 2, 0, 0, 0, 0, 7, 13, 5]}, "mean_frequency_cm-1": 327, "mean_frequency_by_element_cm-1": {"Ti": 283, "Ge": 145, "C": 596}, "debye_temperature_of_the_mean_frequency_K": 627, "widest_gap_cm-1": 195, "branch_groups": [{"branches": 16, "range_cm-1": [0, 333], "kinetic_energy_percent": {"Ti": 61, "Ge": 37}}, {"branches": 2, "range_cm-1": [341, 375], "kinetic_energy_percent": {"Ti": 97}}, {"branches": 2, "range_cm-1": [570, 609], "kinetic_energy_percent": {"C": 92}}, {"branches": 4, "range_cm-1": [619, 663], "kinetic_energy_percent": {"C": 95}}], "zero_point_energy_meV_per_atom": 60.8, "vibrational_free_energy_meV_per_atom": {"50 K": 61, "100 K": 59, "200 K": 49, "298 K": 31, "600 K": -60, "1000 K": -238}, "vibrational_entropy_J_per_K_mol_atoms": {"50 K": 1.2, "100 K": 5.1, "200 K": 13.7, "298 K": 21.0, "600 K": 36.3, "1000 K": 48.5}, "isochoric_heat_capacity_J_per_K_mol_atoms": {"50 K": 3.0, "100 K": 8.7, "200 K": 16.2, "298 K": 19.8, "600 K": 23.4, "1000 K": 24.4}, "isochoric_specific_heat_at_298_K_J_per_g_K": 0.44, "mean_on_site_force_constant_N_per_m": {"Ti": 246, "Ge": 107, "C": 259}, "rms_displacement_along_one_axis_at_298_K_Å": {"Ti": 0.057, "Ge": 0.087, "C": 0.062}, "rms_displacement_along_one_axis_at_0_K_Å": {"Ti": 0.037, "Ge": 0.044, "C": 0.051}, "rms_displacement_by_axis_at_298_K_Å": {"Ti": {"c": 0.056, "perpendicular to c": 0.057}, "Ge": {"c": 0.056, "perpendicular to c": 0.099}, "C": {"c": 0.066, "perpendicular to c": 0.06}}}, "measured": ["Measured: Debye temperature 728 K (211 MAX phase, from elastic constants)."], "structure": {"cell": {"a": 3.084, "c": 12.912}, "sites": [["Ti", "4f", "1/3", "2/3", 0.5893], ["Ge", "2c", "1/3", "2/3", 0.25], ["C", "2a", 0, 0, 0]], "relaxed_in": "r²SCAN", "starting_structure": "a calculated one from the Materials Project"}, "ground_state": {"method": "r²SCAN", "program": "dft", "energy_above_hull_meV_per_atom": 0, "magnetic_order": "none"}, "notes_on_the_results": {"notes": ["The zone's boundary is listed only where a wave doubles the cell. The softest mode there has 47% of its kinetic energy on Ge and 47% on Ti, and moves the atoms mostly perpendicular to c. Ge moves furthest."]}, "run_times": {"this_property": ["r²SCAN single point (8 atoms, 1,024 k-points): 16 s on 4 vCPUs (AMD EPYC).", "r²SCAN single point, 32 runs: from 24 s (8 atoms, 1,024 k-points) to 3.5 min (32 atoms, 256 k-points) on 16 vCPUs (AMD EPYC), summing to 54 min.", "phonopy, phonon spectrum and thermal properties from given force constants (8 atoms): 1 s on 4 vCPUs (Intel Xeon).", "phonopy, phonon density of states from given force constants (8 atoms): 1 s on 4 vCPUs (Intel Xeon).", "phonopy, phonon dispersion from given force constants (8 atoms): 1 s on 4 vCPUs (Intel Xeon).", "Together these used 15 vCPU-hours."]}}